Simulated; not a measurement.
{"formula": "Cd2GeO4", "space_group": "Pnma", "property": "an insulator's gap by GW with its levels iterated, and r²SCAN's screening held", "method": {"name": "evGW₀, starting from the crystal as relaxed in r²SCAN", "program": "VASP 6.6.1; our DFT code", "as_run": ["evGW₀, by VASP on top of our DFT code's G₀W₀, on the structure that r²SCAN relaxed in our DFT code, without spin–orbit coupling or phonons. The levels in G are iterated, while the orbitals and the screening stay r²SCAN's."], "by_quantity": ["band gap, least direct gap: evGW₀"], "in_general": "The quasiparticle levels are put back into the Green's function until they reproduce themselves, while the orbitals and the screening stay r²SCAN's. That suits s and p semiconductors, and fails where r²SCAN's bands are poor. Spin–orbit coupling and phonons are left out. On nine simple solids it missed measured gaps, with phonons' effect removed, by 0.1 eV on average and 0.4 at worst. Our DFT code calculates the first step and VASP the further cycles. Our own scripts extrapolate the first step in plane waves and k-points, add the cycles' change, and interpolate onto denser bands."}, "notes": ["evGW₀, by VASP on top of our DFT code's G₀W₀, on the structure that r²SCAN relaxed in our DFT code, without spin–orbit coupling or phonons. The levels in G are iterated, while the orbitals and the screening stay r²SCAN's."], "values": {"band_gap_by_evGW₀_in_eV": 3.5, "least_direct_gap_by_evGW₀_in_eV": 3.5}, "structure": {"cell": {"a": 11.179, "b": 6.597, "c": 5.22}, "sites": [["Cd", "4a", 0, 0, 0], ["Cd", "4c", 0.2197, 0.25, 0.4883], ["Ge", "4c", 0.4017, 0.25, 0.933], ["O", "4c", 0.0471, 0.25, 0.7105], ["O", "4c", 0.4038, 0.25, 0.2668], ["O", "8d", 0.1652, 0.539, 0.2801]], "relaxed_in": "r²SCAN", "starting_structure": "a measured one from the Crystallography Open Database"}, "notes_on_the_results": {"notes": ["Band gap by evGW₀: 3.50 eV, direct, at Γ. Other k-points, in another valley or along a flat band, lie so near an edge in energy that whether the gap is direct is too close to tell. Taken at face value, the valence band is 0.01 eV lower at the zone-boundary point k = (0.5, 0, 0) than at Γ. Here k is in the reciprocal axes of the conventional cell.", "Between the two edge states r²SCAN gives a gap of 1.75 eV, one step of GW from it gives 3.25 and evGW₀ gives 3.50.", "One step keeps only the share Z of the correction, 0.77 at the top and 0.84 at the bottom, and iterating the levels restores part of the rest.", "Convergence: the first step is our DFT code's, extrapolated in its k-mesh and basis, with a remainder that is fitted to higher cutoffs in small cells. What the cycles add to it is VASP's, on 4 k-points with the screening cut off at 100 eV. The numerical error is about ±0.10 eV, its largest part from the first step's extrapolations."], "on_the_method": {"caveats": ["The numerical error is about ±0.10 eV, its largest part from the first step's extrapolations."], "uncertainty_of_the_calculation": {"band gap": "0.1 eV"}}}, "run_times": {"this_calculation": ["Our DFT code, G₀W₀@r²SCAN quasiparticle energies with their ground state, 3 runs (28 atoms): from 33 s (2 k-points, 1,030 bands, 100 eV screening cutoff) to 96 s (8 k-points, 1,030 bands, 100 eV screening cutoff) on 4 vCPUs (Intel Xeon), summing to 3.6 min.", "Our DFT code, G₀W₀@r²SCAN quasiparticle energies with their ground state, 2 runs (28 atoms): 45 s (2 k-points, 2,009 bands, 165 eV screening cutoff) and 84 s (18 k-points, 1,030 bands, 100 eV screening cutoff) on 16 vCPUs (Intel Xeon).", "Our DFT code, G₀W₀@r²SCAN quasiparticle energies with their ground state (28 atoms, 2 k-points, 3,821 bands, 260 eV screening cutoff): 45 s on 60 vCPUs (AMD EPYC).", "Our DFT code, r²SCAN single point with band energies, 2 runs (28 atoms, 24 k-points): 12 s (bands at 7 k-points) and 12 s (bands at 1 k-point) on 4 vCPUs (AMD EPYC)."]}}